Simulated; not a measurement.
{"property": "capture of carriers at a defect's level", "host": "wurtzite GaN", "formula": "GaN", "space_group": "P6_3mc", "defect": "Sb on a site of Ga", "symbol": "Sb_Ga", "level": "(+1/0)", "series": ["Capture at the levels of Sb_Ga in wurtzite GaN", "Capture at the (+1/0) level of Sb_Ga in wurtzite GaN, alone and with a neighbouring defect", "Capture at the (+1/0) level of defects on a site of Ga in wurtzite GaN", "Capture at the (+1/0) level of Sb on a cation's site, in several hosts"], "method": "Every value is calculated by DFT, and not measured, in our plane-wave PAW DFT code. Each is under its method's name: the screened hybrid HSE06; DD-r²SCAN, which is r²SCAN with a share of 1/ε∞ = 0.184 of unscreened exact exchange; the middle-range hybrid HISS; or plain r²SCAN, whose gap is too narrow. The cell has 156 sites, on r²SCAN's lattice, with one mean-value k-point and smooth cutoffs centred on 480 eV (HSE06 and HISS) and 510 eV (DD-r²SCAN and r²SCAN). Each charge's start came from a search of many sites, shapes and spins in r²SCAN and HSE06. HSE06 relaxed those starts. To find two states that a downhill path joins, one charge's structure is then given the other charge and relaxed. Each method relaxed both states at those spins, and followed each along the line through the minima, with closed shells kept unpolarised. Lower electronic states were searched for at both minima's structures, and not at the other points. The points take a looser SCF tolerance than the default, which moved a test's energy by under 0.2 meV. Where the carrier leaves its orbital on the defect, the difference of the two curves is extended as a straight line. Levels have Kumagai and Oba's correction (Phys. Rev. B 89, 195205), and count from that method's own band edges. The ions beyond the cell are added, as a second vibration that a point charge displaces, to the relaxation energies, Huang–Rhys factors, light, barriers and cross-sections. Cross-sections follow Alkauskas, Yan and Van de Walle (Phys. Rev. B 90, 075202), on each method's anharmonic curves. All take HSE06's electron–phonon coupling with the bands within 26 meV of the edge, uncorrected for the cell's charge, and a point charge's Sommerfeld factor at HSE06's harmonic mean mass. That analysis is by our own code. There is no spin–orbit coupling, dispersion term, vibrational entropy or narrowing of the gap by vibrations.", "lab_check": {"result": "This kind missed most of the marks that were set before it was compared with measurements. Only its levels passed. The figures are HSE06's, mostly for Si, Ge and GaN, and no gate oxide or silicon nitride was checked.", "levels": "Passed in HSE06 and DD-r²SCAN, and missed in the other two. 55 of 57 were found, and missed by 0.13 eV on average (10% of the gap), and by up to 0.67. DD-r²SCAN's missed by 0.13, HISS's by 0.18 and r²SCAN's by 0.28. Differences within a host missed by 0.14 eV, which is 90% of their mean size, though those over 0.2 eV had the right sign in 93% of pairs. The only three in oxides (Ga₂O₃ and ZnO) were all about 0.4 eV too shallow (34 to 71% of their depth). HSE06's gaps of GaN and AlN are 8% too narrow, and the other hybrids' 5 to 16% too wide. Oxides' gaps may be further off.", "relaxation_energies": "Missed. 20 were too large by 0.17 eV on average (53% of the measured mean), as an offset and not a factor, and the other hybrids' were larger still. In GaN about 0.07 eV of that comes from how the measured ones are defined. Changes within a host were good to 28%, and those over 0.1 eV had the right sign in 96% of pairs. Ten phonon energies were 37% too low, largely as they leave out the ions beyond the cell.", "light": "Missed. All 16 energies were too low, by 0.45 eV on average (17%; DD-r²SCAN's missed by 12% and HISS's by 11%) and by up to 1.3 in ZnO, though changes over 0.2 eV within a host all had the right sign. Ten widths in GaN were within 11% on average, but their order was unreliable.", "cross_sections": "Missed badly. 30 of 44 got a value. The 16 that release under three times their relaxation energy were off by a median factor of 10, and by up to 10⁵. The other 14 were off by a median factor of about 6,000, and by up to 10¹⁰ or more, nearly all too low, as were all 7 at attractive centres.", "barriers": "Missed. The cross-sections' own had a value for only 11, which missed by 0.02 eV on average, or as much as their size. Of the 16 classical barriers on the curves, 8 were under 0.1 eV, and the rest were 0.12 to 2.3 eV. So a high barrier or a small cross-section here doesn't show that the real capture is slow."}, "known_error": "A random sample, of 69 levels of 25 defects, was repeated in HSE06 in a cell about twice as large, at one k-point. In gaps over 2 eV the levels moved by 0.3% of the gap on average, the relaxation energies by 1.5% of their mean and the barriers by 5% of theirs. In narrower gaps those were 1.3%, 7% and 27%, the last mostly in a few cases. Cross-sections typically moved under twofold, but at worst by over 10⁵ (in Ge). By the later, fuller set of those repeats, about one in nine distances between the minima, and one in seven Huang–Rhys factors, moved by 10% or more. Searching 26 crossings in all coordinates changed their barriers by about 20% of their mean, and lowered 5 by over 0.1 eV. In a small cell, VASP's HSE06 repeated 172 sums of the two relaxation energies to 0.3% of their mean in the wider gaps, and to 0.5% in the narrower. In one more it ended in another electronic state, and was 55% higher. A barrier that rests on an extended curve is rough. Searching 47 defects again, with three times the random moves, found a state that was over 0.1 eV lower at 5 of their 154 stable charges (3%), all in oxides.", "definitions": "Q is the mass-weighted distance along the straight line from the higher charge's minimum (x = 0) to the lower's (x = 1). A charge's relaxation energy is its energy at the other's structure above its own minimum. Its phonon energy is from the cell's curvature along Q about that minimum, and its Huang–Rhys factor counts the phonons in its relaxation. A barrier on the curves is the least classical energy at which the two states meet, with the carrier at its band's edge. Tunnelling or a crossing off the line can make a real activation energy far lower, and a repulsive centre's field adds to it. Marcus's is (released − λ)²/4λ, for the mean relaxation energy λ, where the two are within twofold. A capture is inverted if it releases more than the final charge's relaxation energy. Light's energies are vertical ones, between the level and that band's edge. They're given where they lie in the gap and both charges keep the carrier on the defect, and don't show that it glows. A width is at half height, for a Gaussian. It takes one vibration along the line for all those in the cell, and so is narrower than they would give wherever soft and stiff ones both take part. A cross-section is for direct capture by many phonons alone, into one final structure, and is the coefficient over √(3kT/m), with the density-of-states mass. It leaves out capture through excited or hydrogen-like states, other vibrations, Auger capture and light, so a real one can be far larger. The carrier is taken to be in its band, though many oxides trap holes by themselves. A host's atom between the sites, with an empty site beside it, has sometimes just swung aside by about 1 Å, with its bonds whole. A small v is a vacancy.", "notes_with_values_in_HSE06_unless_they_name_another_method": ["Some of these results are doubtful; see the notes after them."], "band_gap_eV": {"HSE06": 3.21, "DD-r²SCAN": 3.69, "HISS": 4.06, "r²SCAN": 2.36}, "level_above_valence_band_eV": {"HSE06": 2.74, "DD-r²SCAN": 2.99, "HISS": 3.13, "r²SCAN": 2.22}, "distance_between_the_minima_u½Å": {"HSE06": 3.81, "DD-r²SCAN": 4.11, "HISS": 4.25, "r²SCAN": 3.71}, "longest_move_of_an_atom_Å": {"HSE06": 0.66, "DD-r²SCAN": 0.68, "HISS": 0.7, "r²SCAN": 0.64}, "part_of_each_relaxation_energy_from_ions_beyond_the_cell_eV": 0.14, "states": [{"charge": 1, "net_spin_μB": 1, "structure_in_HSE06": "One Sb lies on a 4-fold site of Ga, with 4 N at 2.08 to 2.12 Å.", "relaxation_energy_eV": {"HSE06": 1.4, "DD-r²SCAN": 1.43, "HISS": 1.53, "r²SCAN": 1.28}, "phonon_energy_meV": {"HSE06": 33, "DD-r²SCAN": 34, "HISS": 35, "r²SCAN": 33}, "Huang_Rhys_factor": {"HSE06": 39.0, "DD-r²SCAN": 40.0, "HISS": 41.0, "r²SCAN": 36.0}}, {"charge": 0, "net_spin_μB": 0, "structure_in_HSE06": "One Sb lies on a 4-fold site of Ga, with 3 N at 2.08 Å. Of the host's other atoms, these have drawn together: Ga–N from 3.23 to 2.19 Å.", "relaxation_is_a_rough_one_from_an_extended_curve_in": "r²SCAN", "relaxation_energy_eV": {"HSE06": 0.68, "DD-r²SCAN": 0.73, "HISS": 0.95, "r²SCAN": 0.49}, "phonon_energy_meV": {"HSE06": 31, "DD-r²SCAN": 32, "HISS": 34, "r²SCAN": 26}, "Huang_Rhys_factor": {"HSE06": 19.0, "DD-r²SCAN": 20.0, "HISS": 25.0, "r²SCAN": 15.0}}], "electron_capture": {"reaction": "Sb_Ga(+1) + e⁻ → Sb_Ga(0)", "centre": "attractive", "energy_released_eV": {"HSE06": 0.48, "DD-r²SCAN": 0.7, "HISS": 0.93, "r²SCAN": 0.14}, "barrier_on_the_curves_eV": {"HSE06": 0.04, "DD-r²SCAN": 0.0, "HISS": 0.0}, "Marcus's_barrier_eV": {"DD-r²SCAN": 0.03, "HISS": 0.02}, "absorbed_light_that_frees_the_carrier_eV": {"HSE06": 1.87, "DD-r²SCAN": 2.13, "HISS": 2.46, "r²SCAN": 1.42}, "doubts_on_the_cross_section": "A value over 2.1e-13 cm² passes what s-wave scattering allows at 300 K, so it only shows that the capture is very fast.", "direct_multiphonon_cross_section_at_300_K_cm²": {"HSE06": 1.8e-12, "DD-r²SCAN": 5.9e-12, "HISS": 5.9e-12, "r²SCAN": 8.8e-14}, "its_range_among_the_hybrids_in_decades": 0.5, "in_HSE06": {"coupling_eV_per_u½Å": 0.16, "coupling_taken_at": "Sb_Ga(0)", "Sommerfeld_factor_at_300_K": 7.4, "coefficient_at_300_K_cm³_per_s": 4.8e-05, "cross_section_cm²": {"150 K": 3.5e-12, "450 K": 1.3e-12}, "its_activation_energy_near_300_K_eV": -0.02}}, "hole_capture": {"reaction": "Sb_Ga(0) + h⁺ → Sb_Ga(+1)", "centre": "neutral", "energy_released_eV": {"HSE06": 2.74, "DD-r²SCAN": 2.99, "HISS": 3.13, "r²SCAN": 2.22}, "barrier_rests_on_an_extended_curve_in": "HSE06, DD-r²SCAN and r²SCAN", "Marcus's_barrier_eV": {"DD-r²SCAN": 0.84, "HISS": 0.72}, "emitted_light_eV": {"HSE06": 1.34, "DD-r²SCAN": 1.56, "HISS": 1.6, "r²SCAN": 0.94}, "its_width_at_0_K_eV": {"HSE06": 0.47, "DD-r²SCAN": 0.47, "HISS": 0.48, "r²SCAN": 0.46}, "doubts_on_the_cross_section": "The coupling along the line is very weak, as it is where symmetry forbids it, so other vibrations, or a band just past the edge, may carry the capture.", "direct_multiphonon_cross_section_at_300_K_cm²": {"HSE06": 2.9e-23, "DD-r²SCAN": "under 1e-24", "HISS": "under 1e-24", "r²SCAN": 8.5e-21}, "in_HSE06": {"coupling_eV_per_u½Å": 0.0021, "coupling_taken_at": "Sb_Ga(0)", "Sommerfeld_factor_at_300_K": 1.0, "coefficient_at_300_K_cm³_per_s": 2.9e-16, "cross_section_cm²": {"150 K": 6.6e-24, "450 K": 1.3e-22}, "its_activation_energy_near_300_K_eV": 0.08}}, "agreement_between_methods": {"the_level_lies": {"in the gap's upper half": "HSE06, DD-r²SCAN, HISS and r²SCAN"}, "the_lower_barrier_on_the_curves_is": {"the electron's": "HSE06, DD-r²SCAN, HISS and r²SCAN"}, "the_electron's_capture_is": {"not inverted": "HSE06, DD-r²SCAN, HISS and r²SCAN"}, "the_hole's_capture_is": {"inverted": "HSE06, DD-r²SCAN, HISS and r²SCAN"}, "range_of_λ_among_the_hybrids_as_percent_of_its_mean": 18}, "atoms_in_HSE06": {"orbital_that_takes_the_carrier": "By Löwdin's projections at x = 0.5 and one k-point, which can make like atoms differ, it has 31% on N4 (mostly p), 22% on Sb1 (mostly s), 8% on N3 (mostly p), 8% on N1 (mostly p) and 8% on N2 (mostly p), and 5% on the half of the atoms that is furthest from the defect.", "bonds_and_near_distances_that_change_most_Å_from_+1_to_0": ["Ga4–N4 3.062 → 2.193", "Sb1–N4 2.117 → 2.701", "Ga4–N6 1.950 → 2.092", "Ga1–N4 1.961 → 1.887", "Ga2–N4 1.960 → 1.887", "Ga3–N4 1.959 → 1.886"], "columns": "atom | place at x = 0, in Å from the defect's middle | move to x = 1, in Å | moments at x = 0 and 1, in μB | Bader charges likewise", "nearest_atoms": ["Sb1 | 0.00 0.00 0.00 | 0.00 0.00 0.08 | 0.20 0.00 | 1.99 1.59", "N1 | 0.00 -1.95 -0.71 | 0.00 0.05 -0.05 | 0.13 0.00 | -1.63 -1.66", "N2 | 1.69 0.97 -0.71 | -0.04 -0.02 -0.05 | 0.13 0.00 | -1.63 -1.66", "N3 | -1.69 0.98 -0.71 | 0.05 -0.03 -0.05 | 0.14 0.00 | -1.63 -1.66", "N4 | 0.01 0.00 2.12 | 0.00 0.00 0.66 | 0.18 0.00 | -1.63 -1.70", "Ga1 | -1.63 0.94 2.64 | 0.00 0.00 0.07 | 0.01 0.00 | 1.69 1.68", "Ga2 | 0.00 -1.89 2.64 | 0.00 0.01 0.07 | 0.01 0.00 | 1.69 1.68", "Ga3 | 1.64 0.94 2.64 | 0.00 0.00 0.07 | 0.01 0.00 | 1.69 1.68", "N5 | 1.60 0.92 4.57 | 0.10 0.05 0.08 | 0.01 0.00 | -1.69 -1.70", "Ga4 | 0.00 0.00 5.18 | 0.00 0.00 -0.21 | 0.00 0.00 | 1.70 1.73", "N6 | 0.00 0.00 7.13 | 0.00 0.00 -0.07 | 0.00 0.00 | -1.69 -1.68"]}, "curves_in_HSE06": {"columns": "x | Q in u½Å | the cell's energy in eV above its own minimum, of Sb_Ga(+1) | of Sb_Ga(0). Brackets mark a point that the curve leaves out, as one charge's electrons are changing their state there or before it, and a dash one that wasn't obtained.", "points": ["-0.77 | -2.94 | 2.670 | (3.493)", "-0.62 | -2.38 | 1.464 | (2.271)", "-0.46 | -1.77 | 0.661 | (1.438)", "-0.30 | -1.16 | 0.233 | (0.956)", "0.00 | 0.00 | 0.000 | 0.535", "0.17 | 0.64 | 0.045 | 0.411", "0.33 | 1.27 | 0.164 | 0.305", "0.50 | 1.91 | 0.345 | 0.204", "0.67 | 2.54 | 0.585 | 0.110", "0.83 | 3.18 | 0.885 | 0.034", "1.00 | 3.81 | 1.253 | 0.000", "1.36 | 5.18 | (2.425) | 0.366", "1.44 | 5.48 | (2.813) | 0.626", "1.58 | 6.04 | (3.822) | 1.475", "1.70 | 6.49 | (5.093) | 2.698"]}, "host_crystal": {"primitive_cell_Å": ["3.1839 0.0000 0.0000", "-1.5920 2.7574 0.0000", "0.0000 0.0000 5.1846"], "supercell_matrix": [[3, -1, 1], [-2, -3, 2], [1, -2, -2]], "nearest_image_Å": 12.6, "means_over_directions_in_r²SCAN": {"optical_permittivity": 5.43, "static_permittivity": 9.95, "mean_longitudinal_optical_phonon_meV": 91}, "masses_of_one_band_and_valley_in_HSE06": {"electron": {"density_of_states": 0.2, "harmonic_mean": 0.2}, "hole": {"density_of_states": 1.4, "harmonic_mean": 0.51}}}, "notes_on_the_results": {"notes_with_values_in_HSE06_unless_they_name_another_method": ["In HSE06, DD-r²SCAN, HISS and r²SCAN an atom moves by over 0.6 Å, so one straight vibration describes the change only roughly."]}, "run_times": ["HSE06 relaxation and search for lower electronic states in our DFT code, 3 runs (156 atoms): 21 to 38 s each on one H100.", "HSE06 in our DFT code: both charges' relaxations, the points of both curves, and the searches for lower electronic states (156 atoms): 180 s on one H100.", "HSE06 relaxation of the perfect supercell, and band edges in the primitive cell, in our DFT code (156 atoms): 19 s on one H200.", "HSE06 electron–phonon couplings with the band edges in our DFT code (156 atoms): 120 s on one H100.", "DD-r²SCAN in our DFT code: both charges' relaxations, the points of both curves, and the searches for lower electronic states (156 atoms): 262 s on one H100.", "DD-r²SCAN relaxation of the perfect supercell, and band edges in the primitive cell, in our DFT code (156 atoms): 17 s on one H200.", "HISS in our DFT code: both charges' relaxations, the points of both curves, and the searches for lower electronic states (156 atoms): 243 s on one H100.", "HISS relaxation of the perfect supercell, and band edges in the primitive cell, in our DFT code (156 atoms): 28 s on one H200.", "r²SCAN in our DFT code: both charges' relaxations, the points of both curves, and the searches for lower electronic states (156 atoms): 1,203 s on 32 vCPUs (AMD EPYC 9755).", "r²SCAN relaxation of the perfect supercell, and band edges in the primitive cell, in our DFT code (156 atoms): 12 s on one H200."]}